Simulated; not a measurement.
{"fragment": "SiH3N(C(CH3)(NCH3))(CH3)", "formula": "SiC4H12N2", "face": "CsCl-type RuSi(110)", "about": "Part of a network of reactions for the thermal atomic layer deposition of RuSi on itself. The slab was cut from the crystal at rev-vdW-DF2's lattice (a = 2.931 Å), and is 6.3 Å thick, with its lowest 50% of atoms held and Ru and Si outermost. In rev-vdW-DF2 it had the lowest surface energy of 8 endings of 5 low-index faces that aren't polar, each in its smallest cell, at chemical potentials midway between those of the film's equilibria with its two neighbouring solids. In rev-vdW-DF2's tests of this slab with Cl, CO and an adatom, a finer k-mesh than the energies' moved an energy of adsorption by up to 0.03 eV (1.5%), a wider cell (where the site was the same) by 0.02 eV (1.1%), and more held layers by 0.04 eV (2.2%), where the percentages are of those energies' mean size. The film is taken to be this form of the crystal, though it may grow in another, or be amorphous.", "method": "Plane-wave PAW DFT. rev-vdW-DF2 made the structures and vibrations, from starts that learned potentials proposed, and r²SCAN+rVV10, optB88-vdW and RPBE are single points on those structures. optB88-vdW is close kin to rev-vdW-DF2, so their agreement shows little, and RPBE has no dispersion, so it binds large fragments too weakly. A star marks what is adsorbed. Each fragment is alone in its cell on a clean face, where a film that grows is crowded and rough. Energies are electronic, with no zero-point energy unless they say so. The slab is Ru32Si32, with its lowest 32 atoms held, in a cell of 0.97 nm² by 25 Å, with a dipole correction. Its k-mesh is 2×2 shifted for structures and 3×3 for energies, which are extrapolated from a Gaussian smearing of 0.2 eV. Each energy had a search for lower electronic states. rev-vdW-DF2's also tested for a magnet, and the other methods have spin only where it found one. Free molecules and solids were relaxed in rev-vdW-DF2 too, in cells and meshes of their own, and each method has one cutoff for them and the slab. Atoms count as bonded within 1.22 times the sum of their covalent radii plus 0.1 Å, and hollows of different stacking aren't told apart. Wavenumbers are with the slab held still, so by the reduced mass the stretch of a bond to one of its atoms is too low, by up to about half where that atom is much the lighter.", "search": "The learned potential PET-MAD relaxed 112 starts, which were made by bringing the free molecule down onto the face, and as that could put its centre on the slab, 72 more that were docked. It then tried 96 changes to the lowest. Another learned potential relaxed 144 more starts. DFT relaxed 5 of the proposed structures.", "known_errors": ["Against 9 binding energies of H, O and small molecules on Ru, Rh and Ir, derived from measurements, the mean absolute error was 0.33 eV (29% of the mean size) in rev-vdW-DF2, 0.49 (43%) in r²SCAN+rVV10, 0.33 (29%) in optB88-vdW and 0.29 (25%) in RPBE. In rev-vdW-DF2, all of them were too strong. RPBE's error is mostly that of NH₃ and two alkanes, which it binds too weakly or not at all. In rev-vdW-DF2, 7 differences between them of over 0.2 eV (0.61 on average) were 25% off, and 100% had the right sign. So rev-vdW-DF2 missed our pass mark (0.2 eV and 25%, with differences under 50% off and 85% right in sign). Trends between faces are barely tested. No measured case had a halogen, a precursor or a large ligand, or was on Mo or a compound.", "A random 75 early fragments were searched again, about three times as hard and from another seed. In rev-vdW-DF2 that found a state over 0.1 eV lower (3% of a mean formation energy) in 6 of them, by at most 0.8 eV. The larger ones among them had had about 50 to 65 starts on PET-MAD, where later ones have 112."], "first_starts_that_became_something_else_on_PET-MAD": {"SiH2N(C(CH3)(NCH3))(CH3)* + H*": 60, "[CH3][N]1[SiH2]2[N]([CH3])[C]12[CH3]* + H*": 19, "[CH3][N]1[SiH3]2[N]([CH3])[C]12[CH3]*": 7, "cyclo[C(CH3)N(CH3)SiH3N(CH3)]*": 3, "others": 1}, "adsorption_energy_eV": {"reaction": "SiH3N(C(CH3)(NCH3))(CH3)(g) → SiH3N(C(CH3)(NCH3))(CH3)*", "rev-vdW-DF2": -2.29, "r²SCAN+rVV10": -2.5, "optB88-vdW": -2.21, "RPBE": -0.76, "range": "1.74 eV, 90% of their mean size (0.29 eV without RPBE)", "signs": "agree"}, "formation_energy_eV": {"reaction": "4 CH4(g) + 2 NH3(g) + SiH4(g) → SiH3N(C(CH3)(NCH3))(CH3)* + 7 H2(g)", "rev-vdW-DF2": 1.98, "r²SCAN+rVV10": 2.37, "optB88-vdW": 1.96, "RPBE": 4.51, "range": "2.55 eV, 94% of their mean size (0.41 eV without RPBE)", "signs": "agree"}, "desorption": {"about": "Whole, by detailed balance with an ideal gas, assuming that every collision sticks with no barrier, on 15 sites a nm². It may react sooner. The adsorbate's atoms vibrate harmonically on a rigid slab, with imaginary modes and those under 50 cm⁻¹ raised to that, which understates the entropy of what is loosely bound.", "°C": [200, 300, 400], "rev-vdW-DF2_zero_point_change_on_adsorbing_eV": 0.01, "free_energy_of_adsorption_at_10_Pa_eV": {"rev-vdW-DF2": [-0.76, -0.44, -0.13], "r²SCAN+rVV10": [-0.97, -0.66, -0.34], "optB88-vdW": [-0.68, -0.37, -0.05]}, "log10_rate_constant_per_s": {"rev-vdW-DF2": [-4.2, -0.1, 2.8], "r²SCAN+rVV10": [-6.5, -1.9, 1.2], "optB88-vdW": [-3.4, 0.6, 3.4], "range": [3.1, 2.5, 2.2]}, "unbound_at_this_structure_or_too_weakly_bound_for_a_rate_in": ["RPBE"]}, "in_rev-vdW-DF2": {"bonded": "N to 1 Si; Si to 2 Ru and 1 Si; H to 1 Ru (×2)", "bonds_to_the_slab_Å": {"N5–Si(s)": [1.92], "Si16–Ru(s)": [2.34, 2.42], "Si16–Si(s)": [2.87], "H17–Ru(s)": [1.69], "H18–Ru(s)": [1.67]}, "own_bonds_Å": {"C1–N5": 1.47, "N5–C6": 1.34, "C6–C7": 1.5, "C6–N11": 1.35, "N11–C12": 1.47, "N11–Si16": 1.85, "Si16–H17": 1.81, "Si16–H18": 1.85, "Si16–H19": 1.5}, "bader_charge_e": -0.1, "bader_charges_e": {"C1": 0.31, "N5": -1.34, "C6": 1.01, "C7": 0.01, "N11": -1.38, "C12": 0.31, "Si16": 2.0}, "work_function_eV": {"clean": 5.14, "with_it": 3.3}, "d_band_centre_of_the_bonded_atoms_when_clean_eV": -1.33, "largest_move_of_a_slab_atom_Å": 0.67, "wavenumbers_cm-1": "44 54 75 101 108 152 195 215 221 257 269 289 340 370 415 436 440 456 511 544 581 649 764 789 832 842 968 994 1025 1083 1087 1107 1124 1153 1340 1366 1371 1404 1414 1427 1440 1447 1457 1460 1503 1726 1795 2090 2914 2929 2937 2990 3000 3007 3014 3035 3099", "poses_and_their_eV_above_it_on_the_structures_mesh": [["N to 1 Si; Si to 2 Ru and 1 Si; H to 1 Ru (×2)", 0.0], ["N to 1 Ru; N to 1 Si; Si to 2 Ru and 1 Si; H to 1 Ru (×2)", 0.1]], "structure_Å": "C1 0.00 0.00 3.20; H2 -0.20 0.15 4.27; H3 0.75 -0.79 3.06; H4 -0.93 -0.35 2.73; N5 0.39 1.26 2.56; C6 1.16 2.12 3.23; C7 2.01 1.63 4.37; H8 1.81 0.59 4.62; H9 3.07 1.69 4.05; H10 1.91 2.25 5.27; N11 1.31 3.42 2.87; C12 2.34 4.21 3.55; H13 2.41 5.20 3.07; H14 2.11 4.36 4.62; H15 3.33 3.74 3.45; Si16 0.11 4.45 1.90; H17 1.08 5.97 1.72; H18 -1.29 3.27 1.59; H19 -0.66 5.05 3.04; Si(s) 0.21 1.20 0.64; Si(s) 1.83 3.37 -0.12; Ru(s) 0.86 5.81 0.06; Ru(s) -0.76 3.36 0.02"}, "doubts": ["Some of these results are doubtful; see the notes after them."], "notes_on_the_results": {"doubts": ["In DFT 1 of its 5 starts didn't stay whole, and the lowest of those became SiH2N(C(CH3)(NCH3))(CH3)* + H*, so this minimum may be a high and short-lived one, whose energy is no guide to how strongly the face binds it."]}, "run_times": ["a search for a fragment's poses with the learned potential PET-MAD (83 atoms): 1,661 s on 16 vCPUs (Intel Xeon).", "relaxations with a learned potential, and not DFT (83 atoms): 43 s on one shared H100.", "rev-vdW-DF2 relaxation of a slab, 6 runs (64 to 83 atoms): 22 to 657 s each on 16 vCPUs (AMD EPYC, Intel Xeon).", "rev-vdW-DF2 single point on a slab, with a search for lower electronic states, 3 runs (64 to 83 atoms): 13 to 252 s each on 16 vCPUs (AMD EPYC).", "r²SCAN+rVV10 single point on a slab, with a search for lower electronic states, 2 runs (64 to 83 atoms): 79 to 95 s each on 16 vCPUs (AMD EPYC).", "optB88-vdW single point on a slab, with a search for lower electronic states, 2 runs (64 to 83 atoms): 22 to 33 s each on 16 vCPUs (AMD EPYC).", "RPBE single point on a slab, with a search for lower electronic states, 2 runs (64 to 83 atoms): 19 to 24 s each on 16 vCPUs (AMD EPYC).", "rev-vdW-DF2 force constants of an adsorbate by finite differences in the DFT code, 4 runs (83 atoms): 272 to 335 s each on 16 vCPUs (AMD EPYC)."]}